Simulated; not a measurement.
{"step": "Mo((CH3)3CN)2(N(CH3)2)2* → Mo(CH3C(CH2)(CH3)N)((CH3)3CN)(N(CH3)2)2* + H*", "covered_by": "B*, 27 in the cell, or 16.2 a nm²", "face": "Mo(321)", "about": "Part of a network of reactions for the thermal atomic layer deposition of Mo on itself. The slab was cut from the crystal at rev-vdW-DF2's lattice (a = 3.149 Å), and is 8.2 Å thick, with its lowest 45% of atoms held. It has narrow (110) terraces, between close-packed steps. In rev-vdW-DF2's tests of this slab with Cl, CO and an adatom, a finer k-mesh than the energies' moved an energy of adsorption by up to 0.02 eV (0.9%), a wider cell (where the site was the same) by 0.010 eV (0.5%), and more held layers by 0.007 eV (0.4%), where the percentages are of those energies' mean size.", "method": "Plane-wave PAW DFT in our DFT code. rev-vdW-DF2 made the structures and vibrations, from starts that learned potentials proposed, and r²SCAN+rVV10, optB88-vdW and RPBE are single points on those structures. optB88-vdW is close kin to rev-vdW-DF2, so their agreement shows little. RPBE has no dispersion, so it binds large fragments too weakly, to the slab and to each other. A star marks what is adsorbed. Energies are electronic, with no zero-point energy unless they say so. PET-MAD ran with D3 dispersion. The slab is Mo99, with its lowest 45 atoms held, in a cell of 1.67 nm² by 30 Å, with a dipole correction. Its k-mesh is 2×2 shifted for structures and 2×2 shifted for energies, which are extrapolated from a Gaussian smearing of 0.2 eV. Each energy had a search for lower electronic states. rev-vdW-DF2's also tested for a magnet, and the other methods have spin only where it found one. In a bond or a structure the slab's atoms are marked (s) and the layer's (l), and z is from the slab's highest atom under the layer alone. Atoms count as bonded within 1.22 times the sum of their covalent radii plus 0.1 Å, and hollows of different stacking aren't told apart. Wavenumbers are with the slab held still, so by the reduced mass the stretch of a bond to one of its atoms is too low, by up to about half where that atom is much the lighter. The layer is held still too, so the stretch of a heavy atom's bond to one of its light atoms can be several times too low. The layer serves as the surface. Its atoms stay near their places in the lowest arrangement found in which all touch the slab, and none of the slab's moves by over about 1.8 Å. Each energy is taken against that layer alone. Whatever the equation names is added to the whole layer. Whether such a layer would form, or last at a process's temperature, isn't tested here. Each reactant and product is at its lowest found, in a cell of its own with the whole layer.", "the_layer_alone_in_rev-vdW-DF2": {"copies_by_their_bonds": {"B to 3 Mo": 16, "B to 4 Mo": 10, "B to 1 Mo": 1}, "contacts_of_bonding_length_between_copies": {"B–B": 43}}, "search": "The learned potential PET-MAD began 18 scans and 40 guesses with the bonds half made, and refined the lowest. Another search began from a low pose of Mo((CH3)3CN)2(N(CH3)2)2* that DFT had relaxed. DFT tried only the lowest few paths, and a lower one may exist. Moves between sites are taken to be faster than the step.", "known_errors": ["Against 15 barriers of small molecules on Ru, Rh, Ir and NiAl, derived from measurements (three are those of functionals that match molecular beams, one of them RPBE), the mean absolute error was 0.41 eV (46% of the mean size) in rev-vdW-DF2, 0.50 (55%) in r²SCAN+rVV10, 0.35 (39%) in optB88-vdW and 0.16 (18%) in RPBE. On average rev-vdW-DF2 put the 7 from the gas 0.56 eV (77%) too low, the 5 splittings on the surface 0.29 eV (31%) too low and the 3 recombinations 0.28 eV (22%) too high. In rev-vdW-DF2, 29 differences between them of over 0.2 eV (0.87 on average) were 58% off, and 86% had the right sign. So rev-vdW-DF2 missed our pass mark (0.2 eV and 25%, with differences under 50% off and 85% right in sign). RPBE met it. Trends between faces are barely tested. No measured case had a halogen, a precursor or a large ligand, or was on Mo or a silicide.", "In all 26 whole reactions that were checked against tabulated enthalpies (of metal halides, carbonyls and RuO₄), all four methods put the way from the gaseous precursor to the film too far uphill, by a mean 1.6 to 1.9 eV a molecule (47% to 57% of the mean size). Their spread doesn't show this error, and how it's shared among the steps is unknown.", "That check is of clean faces. Among spectators only two values were checked, water's binding among O on Ru and CO's barrier to burning among O on Rh (with 0.44 of a layer, against the measured 0.5), and the mean absolute error was 0.18 eV (20% of the mean size) in rev-vdW-DF2, 0.33 (37%) in r²SCAN+rVV10, 0.18 (21%) in optB88-vdW and 0.27 (30%) in RPBE. These are too few for a pass.", "A lower arrangement may exist. A fragment that is no step's reactant has seldom had such a start.", "Of 161 random states and tops on covered faces, a search twice as long from another seed found one lower by over 0.1 eV for 29 (18%), by 1.12 eV at most, and only a higher one for 25. It found one for 1 of the 2 that had none.", "In 14 random cases with no spin in the narrower cells, VASP's r²SCAN+rVV10 gave the saddles' heights over their two ends within 0.008 eV of this program's on average (1.0% of their mean size), and 0.04 eV at worst."], "outcome": "The top is a saddle that was converged on DFT's forces, with a negative curvature along its mode. DFT relaxations from its two sides gave the structures before and after it. Those could stop at 0.05 eV/Å, so either may be a shelf and no true minimum.", "top_above_the_reactants_eV": {"covered": {"rev-vdW-DF2": 0.91, "r²SCAN+rVV10": 1.0, "optB88-vdW": 1.0, "RPBE": 1.07, "range": "0.16 eV, 16% of their mean size (0.09 eV without RPBE)"}}, "top_above_the_free_molecule_eV": {"covered": {"rev-vdW-DF2": -3.29, "r²SCAN+rVV10": -3.38, "optB88-vdW": -3.22, "RPBE": 0.42, "range": "3.80 eV, 147% of their mean size (0.16 eV without RPBE)", "signs": "differ, but only by RPBE's"}}, "rates": {"about": "By transition-state theory, at kT/h over the highest in free energy of the top and the two sides, with no tunnelling, diffusion or count of equivalent paths. Where two fragments meet, a constant is per site, and is to be multiplied by both coverages. The adsorbate's atoms vibrate harmonically on a rigid slab, with imaginary modes and those under 50 cm⁻¹ raised to that, which understates the entropy of what is loosely bound. They leave out the layer's own vibrations and the entropy of its arrangements. The products apart have no energy here, so no rise to them is counted.", "°C": [200, 300, 400], "forward": {"rev-vdW-DF2_zero_point_change_to_the_top_eV": -0.17, "rev-vdW-DF2_prefactor_over_the_top_at_300_°C_per_s": "4.9e+12", "log10_rate_constant_per_s": {"rev-vdW-DF2": [4.7, 6.1, 7.2], "r²SCAN+rVV10": [3.8, 5.4, 6.5], "optB88-vdW": [3.8, 5.4, 6.6], "RPBE": [3.0, 4.8, 6.0], "range": [1.7, 1.3, 1.2], "range_without_RPBE": [0.9, 0.7, 0.7]}}, "from_the_gas": {"about": "Of an ideal gas that is trapped at every collision, and then either leaves or takes this step, on 15 sites a nm².", "collisions_per_site_and_s_at_10_Pa": [4500.0, 4100.0, 3700.0], "log10_chance_per_collision": {"rev-vdW-DF2": [0.0, 0.0, 0.0], "r²SCAN+rVV10": [0.0, 0.0, 0.0], "optB88-vdW": [0.0, 0.0, 0.0], "RPBE": [-16.4, -15.5, -14.9], "range": [16.4, 15.5, 14.9], "range_without_RPBE": [0.0, 0.0, 0.0]}}}, "in_rev-vdW-DF2": {"apart": {"Mo((CH3)3CN)2(N(CH3)2)2*": "Mo to 5 B and 1 Mo; N to 1 B (×3)"}, "along_the_path": {"before": {"eV_against_the_top_on_the_structures_mesh": -0.92, "parting_C16–H17_Å": 1.1, "bonded": "Mo to 5 B and 1 Mo; N to 1 B (×3)"}, "top": {"eV_against_the_top_on_the_structures_mesh": 0.0, "parting_C16–H17_Å": 1.45, "bonded": "Mo to 5 B; C to 1 Mo; H to 1 Mo; N to 1 B (×3)"}, "after": {"eV_against_the_top_on_the_structures_mesh": -0.84, "parting_C16–H17_Å": 2.48, "bonded": "Mo to 5 B and 1 Mo; C to 1 Mo; H to 3 Mo; N to 1 B (×3)"}}, "at_the_top": {"bonds_to_the_slab_Å": {"Mo1–B(l)": [2.45, 2.58, 2.58, 2.6, 2.64], "C16–Mo(s)": [2.48], "H17–Mo(s)": [1.8], "N29–B(l)": [1.45], "N34–B(l)": [1.54], "N43–B(l)": [1.51]}, "own_bonds_Å": {"C2–C6": 1.54, "C6–C7": 1.54, "C6–C11": 1.54, "Mo1–N15": 1.76, "C6–N15": 1.45, "C16–C20": 1.56, "C20–C21": 1.54, "C20–C25": 1.54, "Mo1–N29": 2.01, "C20–N29": 1.49, "Mo1–N34": 2.35, "C30–N34": 1.48, "N34–C35": 1.47, "Mo1–N43": 2.27, "C39–N43": 1.47, "N43–C44": 1.48}, "bader_charge_e": -1.39, "bader_charges_e": {"Mo1": 1.78, "C2": 0.03, "C6": 0.39, "C7": 0.03, "C11": 0.03, "N15": -1.0, "C16": -0.2, "C20": 0.35, "C21": 0.02, "C25": 0.03, "N29": -1.43, "C30": 0.28, "N34": -1.31, "C35": 0.3, "C39": 0.3, "N43": -1.34, "C44": 0.3}, "work_function_eV": {"the_layer_alone": 5.05, "with_it": 3.51}, "wavenumbers_cm-1": "1012i 45 56 74 96 104 114 119 122 134 147 162 168 178 186 197 199 218 233 236 243 251 254 269 272 283 290 292 297 307 325 335 336 340 349 359 366 379 428 444 467 484 489 509 512 553 590 592 606 702 757 783 808 887 892 895 908 916 922 928 967 983 1005 1007 1008 1010 1067 1068 1077 1105 1112 1117 1119 1135 1141 1148 1161 1175 1185 1190 1215 1216 1227 1328 1338 1341 1350 1369 1373 1375 1383 1398 1402 1409 1416 1419 1421 1422 1427 1430 1430 1433 1436 1438 1443 1444 1446 1451 1451 1462 1465 1743 2892 2897 2903 2908 2909 2940 2946 2949 2952 2956 2960 2979 2993 3001 3007 3009 3014 3017 3019 3023 3026 3029 3031 3039 3041 3043 3045 3050 3072"}}, "doubts": ["Some of these results are doubtful; see the notes after them."], "notes_on_the_results": {"doubts": ["In rev-vdW-DF2 1 of 3 starts of Mo((CH3)3CN)2(N(CH3)2)2* didn't stay as they were. The lowest of those became Mo((CH3)3CN)2(N(CH3)2)* + N(CH3)2*, 0.29 eV below the given state, which may be short-lived.", "In rev-vdW-DF2 3 of 7 starts of Mo((CH3)3CN)2(N(CH3)2)2* on the clean face didn't stay as they were. The lowest of those became Mo((CH3)3CN)2(N(CH3)2)* + N(CH3)2*, 1.67 eV below the given state, which may be short-lived."]}, "run_times": ["a search for a fragment's layers with the learned potential PET-MAD (139 atoms): 2,822 s on 16 vCPUs (AMD EPYC).", "anneals by molecular dynamics, and relaxations with a learned potential, and not DFT (126 atoms): 32 s on one shared H100.", "relaxations with a learned potential, and not DFT (126 atoms): 2 s on one shared H100.", "rev-vdW-DF2 relaxation of a slab in our DFT code, 5 runs (126 atoms): 224 to 648 s each on 16 vCPUs (AMD EPYC, Intel Xeon).", "rev-vdW-DF2 single point on a slab in our DFT code, with a search for lower electronic states, 4 runs (126 to 173 atoms): 75 to 2,832 s each on 16 vCPUs (AMD EPYC, Intel Xeon).", "a search for a fragment's poses with the learned potential PET-MAD (173 atoms): 2,772 s on 16 vCPUs (AMD EPYC).", "a search for a step's saddles with the learned potential PET-MAD, 2 runs (173 atoms): 1,172 to 1,703 s each on 16 vCPUs (AMD EPYC, Intel Xeon).", "rev-vdW-DF2 search for a saddle and its ends in our DFT code, with the learned potential PET-MAD choosing the steps, 2 runs (173 atoms): 2,033 to 10,985 s each on 16 vCPUs (AMD EPYC, Intel Xeon).", "r²SCAN+rVV10 single point on a slab in our DFT code, with a search for lower electronic states, 2 runs (126 to 173 atoms): 376 to 427 s each on 16 vCPUs (AMD EPYC).", "optB88-vdW single point on a slab in our DFT code, with a search for lower electronic states, 2 runs (126 to 173 atoms): 169 to 279 s each on 16 vCPUs (Intel Xeon).", "RPBE single point on a slab in our DFT code, with a search for lower electronic states, 2 runs (126 to 173 atoms): 105 to 107 s each on 16 vCPUs (Intel Xeon).", "rev-vdW-DF2 force constants of an adsorbate by finite differences in our DFT code, 8 runs (173 atoms): 1,519 to 2,952 s each on 16 vCPUs (AMD EPYC, Intel Xeon)."]}